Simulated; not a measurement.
{"formula": "Li4Fe2O5", "space_group": "Cmmm", "property": "magnetic ground state among collinear orders", "method": {"name": "r²SCAN+U (U = 2.5 eV on Fe)", "program": "dft", "known_error": "On oxides and halides with a U in our tests, it told rightly whether a magnet has a net moment or is an antiferromagnet in 158 of 184, missed measured ordered moments by 0.3 μB on average, and gave an order to 10 of 11 that really have none. Its competing phases and elements may have used any of our builds. Put on one zero, their energies agreed within 0.13 meV per atom in nine of ten, but about one magnetic run in fifty ended in another state."}, "notes": ["The moments are spins alone, and a site's is that within a sphere whose radius is about 0.4 of its atom's shortest bond.", "A label such as O3 counts that element's sites, in the structure's order.", "In our tests on oxides, the gap in r²SCAN with a U missed measured ones by 0.5 eV on average, and was about as often too wide as too narrow."], "caution": "Some of these results are doubtful; see the notes after them.", "structure": {"cell": {"a": 4.028, "b": 12.453, "c": 4.037}, "sites": [["Li", "2a", 0, 0, 0], ["Li", "2c", 0.5, 0, 0.5], ["Li", "4i", 0, 0.3137, 0], ["Fe", "4j", 0, 0.1582, 0.5], ["O", "2d", 0, 0, 0.5], ["O", "4i", 0, 0.1557, 0], ["O", "4j", 0, 0.3305, 0.5]], "relaxed_in": "r²SCAN+U (U = 2.5 eV on Fe)", "starting_structure": "a calculated one from the Open Quantum Materials Database"}, "values": {"magnetic_order": "antiferromagnetic", "kind_of_order_is_decided_in_this_method": true, "net_moment_μB_per_formula_unit": 0.0, "site_moments_μB": {"Fe": [3.9, -3.9], "O3": [0.07, -0.07]}, "list_of_orders": [{"order": "the ground state's order (spins opposed in half of the Fe–Fe pairs at 3.04 Å, all at 3.97 Å and all at 4.05 Å)", "energy_meV_per_magnetic_atom": -242}, {"order": "spins opposed in half of the Fe–Fe pairs at 3.04 Å, none at 3.97 Å and all at 4.05 Å", "energy_meV_per_magnetic_atom": -189}, {"order": "spins opposed in none of the Fe–Fe pairs at 3.04 Å, all at 3.97 Å and half at 4.05 Å", "energy_meV_per_magnetic_atom": -165}, {"order": "spins opposed in half of the Fe–Fe pairs at 3.04 Å, all at 3.97 Å and half at 4.05 Å", "energy_meV_per_magnetic_atom": -156}, {"order": "parallel spins", "energy_meV_per_magnetic_atom": 0}]}, "ground_state": {"method": "r²SCAN+U", "program": "dft", "energy_above_hull_meV_per_atom": 26}, "notes_on_the_results": {"notes": ["By their coarse meshes of k-points, the list's energies can be several meV off.", "Spins are opposed in half of the Fe–Fe pairs at 3.05 Å and in all at 3.94 Å. The pairs that O bridges at over 140° are Fe–O–Fe at 3.94 Å (180°) and 4.03 Å (172 to 178°), all opposed.", "This is the lowest state found from 13 collinear starts. The list's distances and energies, per Fe, are from rougher runs with fewer k-points, on the structure relaxed from parallel spins. With the two compared states relaxed and with the full k-points, this state lies 247 meV per Fe below parallel spins. The list leaves out further states, from −152 up."]}}